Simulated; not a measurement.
{"formula": "La4O4S3", "space_group": "Amm2", "property": "piezoelectric response", "method": {"name": "r²SCAN, from the Berry phases and stresses of strained cells, the Born charges and the vibrations at Γ, at 0 K", "program": "dft", "known_error": "In our tests of r²SCAN on three crystals like wurtzite, d₃₃ was 2 to 20% from the measured one, and a soft crystal's coefficients, or those whose electrons' and atoms' parts largely cancel, can be much further off."}, "notes": ["The coefficients are the independent ones of one domain, in Voigt's notation, with x along a and y in the plane of a and b. e is for a held strain, and d for a free crystal. Both change sign in the inverted crystal.", "The remaining notes are on the crystal's structure and ground state.", "The gap in r²SCAN is typically 20 to 30% too narrow, by our tests."], "values": {"largest_longitudinal_e_C_per_m2": 0.43, "largest_longitudinal_d_pC_per_N": 11.8, "largest_shear_d_pC_per_N": 30.0, "size_of_hydrostatic_d_pC_per_N": 0.1, "largest_longitudinal_g_mV_m_per_N": 68.0, "largest_thickness_coupling_k2_percent": 0.9, "largest_shear_thickness_coupling_k2_percent": 7.5, "largest_clamped_film_e31f_C_per_m2": 0.74, "largest_harvesting_figure_GPa": 3.1, "e_C_per_m2": {"e15": 0.52, "e24": -0.12, "e31": 0.07, "e32": -0.08, "e33": 0.0}, "d_pC_per_N": {"d15": 30.0, "d24": -2.6, "d31": 0.7, "d32": -0.7, "d33": 0.0}, "elastic_constants_GPa": {"C11": 142, "C12": 51.4, "C13": 53.0, "C22": 180, "C23": 61.4, "C33": 125, "C44": 45.6, "C55": 17.5, "C66": 49.3}}, "structure": {"cell": {"a": 8.478, "b": 4.038, "c": 12.91}, "sites": [["La", "2a", 0, 0, 0], ["La", "2b", 0.5, 0, 0.0188], ["La", "4c", 0.2349, 0, 0.6938], ["O", "2a", 0, 0, 0.5921], ["O", "2b", 0.5, 0, 0.6209], ["O", "4c", 0.2435, 0, 0.0922], ["S", "2a", 0, 0, 0.3158], ["S", "4c", 0.3732, 0, 0.3573]], "relaxed_in": "r²SCAN", "starting_structure": "a calculated one, made by putting other elements into a structure from the Materials Project or the Crystallography Open Database and relaxing it with the learned potential PET-OMat"}, "ground_state": {"method": "r²SCAN", "program": "dft", "energy_above_hull_meV_per_atom": 1, "magnetic_order": "none"}, "notes_on_the_results": {"notes": ["The longitudinal e is largest in size along (x, y, z) = (0.82, 0.00, 0.58), at +0.43 C/m². Of that, −0.06 comes from the electrons with the atoms held, and +0.49 from the atoms' shifts, to which the vibration at 70 cm⁻¹ (75% S and 21% La, by kinetic energy) gives +0.58.", "A plate's most nearly longitudinal thickness vibration has a coupling k² of up to 0.9%, with the plate's normal along (x, y, z) = (0.75, 0.00, 0.67). Along it, the static permittivity with the cell held is 17.9, and the stiffness against stretching is 112 GPa. A shear thickness vibration's k² is up to 7.5%, with the normal along a. Its motion is along (x, y, z) = (0.00, 0.00, 1.00), with an e of 0.52 C/m² in size and a stiffness at zero field of 17.5 GPa. The static permittivity along that normal is 22.0.", "In a film that its substrate holds in the plane, the transverse coefficient e₃₁,f, which is the charge on its faces for a stretch in the plane, is up to 0.74 C/m² in size, with the film's normal along (x, y, z) = (0.90, 0.00, 0.44). With that normal, e₃₁,f is −0.74 C/m² for a stretch along (x, y, z) = (−0.44, 0.00, 0.90), against −0.31 for one across that. Of the −0.74, +0.10 comes from the electrons with the atoms held, and −0.84 from the atoms' shifts, to which the vibration at 70 cm⁻¹ (75% S and 21% La, by kinetic energy) gives −1.07. The harvesting figure e₃₁,f²/ε is up to 3.1 GPa, with the normal along (x, y, z) = (0.87, 0.00, 0.49), where the film's relative permittivity is 20.2.", "In size, the largest longitudinal d is 11.8 pC/N, along (x, y, z) = (0.82, 0.00, 0.58). The largest voltage coefficient g of a plate with electrodes on its faces, which is d over the free crystal's permittivity, both along its normal, is 68.0 mV m/N, along (x, y, z) = (0.75, 0.00, 0.66). The largest shear coefficient of any cut is 30.0 pC/N in size, with the field along a, and the shear in a plane that contains the field. The hydrostatic coefficient, which is the polarisation that an equal pressure on all sides gives, is 0.1 pC/N in size. For a field along the polar axis, in whichever sense gives the larger result, the least of the three principal strain coefficients is −0.7 pC/N. That is no further from zero than its error of 0.8 pC/N, so its sign isn't settled."]}, "run_times": {"this_property": ["r²SCAN DFPT Γ-point phonons, permittivity and Born charges with their ground state (11 atoms, 80 k-points, 300-point k-mesh for the density and further k-points of its own for the field's response): 77 s on 16 vCPUs (AMD EPYC).", "r²SCAN single point with Berry-phase polarisation, 7 runs (11 atoms, 108 k-points): 19 to 27 s each on 4 vCPUs, summing to 2.6 min.", "Together these used 31 vCPU-minutes."]}}